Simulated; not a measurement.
{"formula": "Li2HgI4", "space_group": "I-42m", "property": "band gap", "method": {"name": "HSE06, without phonons or spin–orbit coupling, but for the values that name the coupling", "program": "dft", "known_error": "In our tests on 150 semiconductors to which it gave 1 to 4 eV, HSE06 missed the measured gap by 0.3 eV on average, and was up to about 1 eV too narrow in ionic ones."}, "notes": ["The change that spin–orbit coupling makes to the gap is from HSE06 made self-consistent with it.", "In our tests on 16 gaps under 4 eV, HSE06 with the coupling was 0.2 eV narrower than measured on average, and it can be 1 eV narrower in an ionic crystal."], "structure": {"cell": {"a": 6.33, "c": 12.419}, "sites": [["Li", "4d", 0, 0.5, 0.25], ["Hg", "2a", 0, 0, 0], ["I", "8i", 0.2346, 0.2346, 0.3766]], "relaxed_in": "r²SCAN+rVV10", "starting_structure": "a calculated one, made by putting other elements into a structure from the Materials Project or the Crystallography Open Database and relaxing it with the learned potential PET-OMat"}, "values": {"band_gap_eV": 3.02, "gap_type": "direct", "valence_top_at": "Γ", "conduction_bottom_at": "Γ", "least_direct_gap_eV": 3.02, "band_gap_with_spin_orbit_eV": 2.69, "least_direct_gap_with_spin_orbit_eV": 2.69}, "ground_state": {"method": "r²SCAN+rVV10", "program": "dft", "energy_above_hull_meV_per_atom": 9, "band_gap_eV": 2.4, "band_gap_with_spin_orbit_eV": 2.11, "magnetic_order": "none"}, "run_times": {"this_property": ["HSE06 single point with band energies (7 atoms, 75 k-points, bands at 5 k-points): 29 s on 16 vCPUs (AMD EPYC).", "HSE06 single point (7 atoms, 16 k-points): 8 s on 16 vCPUs (AMD EPYC).", "HSE06+SOC single point (7 atoms, 16 k-points): 35 s on 16 vCPUs (AMD EPYC).", "Together these used 19 vCPU-minutes."]}}